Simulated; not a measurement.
{"formula": "BaCaP4O12", "space_group": "P2_1/c", "property": "lattice thermal conductivity", "of": {"temperature_K": 300}, "method": {"name": "the phonons' Boltzmann equation with three-phonon, four-phonon and isotope scattering, and wave-like tunnelling between branches, on forces from r²SCAN", "program": "The DFT code, and phono3py 4.13, with our own scripts for the force constants, the four-phonon rates and the isotopes' scattering", "known_error": "In our test of r²SCAN near 300 K on 44 crystals that are bonded in three dimensions, it lay typically 13% above single crystals' measured values and 50% above polycrystals', and one in ten was off by a factor of 2. Our first tests had four-phonon rates from the quartic constants alone. With this record's method, on r²SCAN's or r²SCAN+rVV10's forces from the DFT code, 68 crystals' conductivities near 300 K lay a median of 12% above their measured values, and missed them by a factor of 1.3 on average. Most of those have no molecular ion."}, "notes": ["The crystal is taken as perfectly ordered, and any mixing of its elements on one kind of site, as in a solid solution, would usually lower the conductivity, and greatly if their masses differ widely.", "The conductivity is a mean over directions, for the perfect lattice as it is at 0 K, whether or not that survives to this temperature.", "The force constants were fitted to the forces in 70 randomly displaced supercells, with Born charges found by perturbation theory with r²SCAN.", "The strongest bonds set the cubic forces' share, which says little of a loosely held atom.", "The carriers' medians are weighted by the heat that each mode carries, and that of the free path needn't be the product of the other two. These medians follow whichever modes still carry the heat, so more scattering can raise them.", "The carriers' speed along a direction is only its part that way, and the figures that name no direction are of the mean.", "Branches are counted from the lowest at each wavevector.", "The phonons' mesh has 45 wavevectors, and a listed mode's share of the heat is that of all its equivalent wavevectors together. The modes nearest Γ also stand for the longer waves that the mesh misses, so their shares, and those of the lowest frequencies, depend on the mesh.", "Tunnelling between branches is in the conductivity, and is left out of the shares of the heat and of the medians.", "Wavevectors q are in the reciprocal axes of the conventional cell.", "The remaining notes are on the crystal's structure and ground state.", "The gap in r²SCAN is typically 20 to 30% too narrow, by our tests."], "values": {"conductivity_W_per_m_K": 1.1, "conductivity_by_axis_W_per_m_K": {"a": 1.6, "b": 0.75, "c": 1.0}, "principal_conductivities_W_per_m_K": [0.75, 0.9, 1.6], "isotopically_pure_conductivity_W_per_m_K": 1.1, "conductivity_in_100_nm_grains_W_per_m_K": 1.0, "conductivity_by_axis_within_one_100_nm_grain_W_per_m_K": {"a": 1.5, "b": 0.71, "c": 0.89}, "frequency_below_which_heat_is_carried_in_100_nm_grains_cm-1": {"50%": 53, "90%": 473}, "percent_of_heat_by_the_lowest_three_branches_in_100_nm_grains": 46, "lattice_thermal_diffusivity_mm2_per_s": 0.59, "isochoric_heat_capacity_MJ_per_m3_K": 1.88, "heat_carriers": {"median_free_path_nm": 8.7, "median_speed_km_per_s": 1.9, "median_lifetime_ps": 5.1, "percent_of_heat_capacity_that_carries_half_the_heat": 0.89}, "heat_carriers_along_the_best_direction": {"median_speed_km_per_s": 1.4, "median_lifetime_ps": 4.4, "percent_of_heat_capacity_that_carries_half_the_heat": 1.1}, "heat_carriers_along_the_worst_direction": {"median_speed_km_per_s": 1.3, "median_lifetime_ps": 4.7, "percent_of_heat_capacity_that_carries_half_the_heat": 0.41}, "frequency_below_which_heat_is_carried_cm-1": {"50%": 44, "90%": 384}, "percent_of_heat_by_frequency_cm-1": {"0 to 100": 77, "100 to 200": 7, "200 to 300": 5, "300 to 400": 2, "400 to 500": 2, "500 to 600": 3, "600 to 700": 0, "700 to 800": 1, "over 800": 5}, "percent_of_heat_by_branch": {"1": 24, "2": 19, "3": 9, "4": 5, "5": 3, "6": 2, "7 to 216": 38}, "modes_that_carry_the_most_heat": [{"branch": 1, "at": "q = (0, 0, 1/3)", "equivalent_wavevectors": 2, "frequency_cm-1": 19, "speed_km_per_s": 2.7, "lifetime_ps": 26, "percent_of_heat": 6.1}, {"branch": 2, "at": "q = (1/5, 0, 0)", "equivalent_wavevectors": 2, "frequency_cm-1": 34, "speed_km_per_s": 2.7, "lifetime_ps": 13, "percent_of_heat": 4.2}, {"branch": 1, "at": "q = (1/5, 0, 0)", "equivalent_wavevectors": 2, "frequency_cm-1": 30, "speed_km_per_s": 2.8, "lifetime_ps": 12, "percent_of_heat": 4.1}, {"branch": 2, "at": "q = (1/5, 0, −1/3)", "equivalent_wavevectors": 2, "frequency_cm-1": 29, "speed_km_per_s": 2.7, "lifetime_ps": 13, "percent_of_heat": 4.0}, {"branch": 2, "at": "q = (0, 0, 1/3)", "equivalent_wavevectors": 2, "frequency_cm-1": 22, "speed_km_per_s": 2.8, "lifetime_ps": 15, "percent_of_heat": 3.9}, {"branch": 1, "at": "q = (1/5, 1/3, 0)", "equivalent_wavevectors": 4, "frequency_cm-1": 37, "speed_km_per_s": 2.3, "lifetime_ps": 5.8, "percent_of_heat": 2.6}, {"branch": 1, "at": "q = (1/5, 0, −1/3)", "equivalent_wavevectors": 2, "frequency_cm-1": 29, "speed_km_per_s": 2.8, "lifetime_ps": 7.8, "percent_of_heat": 2.4}, {"branch": 1, "at": "q = (0, 1/3, 0)", "equivalent_wavevectors": 2, "frequency_cm-1": 27, "speed_km_per_s": 1.9, "lifetime_ps": 10, "percent_of_heat": 2.3}], "heat_capacity_weighted_anharmonic_linewidth_percent_of_frequency": 2.4, "cubic_forces_at_classical_thermal_displacements_percent_of_harmonic": 13, "four_phonon_percent_of_heat_carrying_phonons_scattering": 10, "tunnelling_percent_of_conductivity": 33}, "structure": {"cell": {"a": 7.257, "b": 9.246, "c": 16.773, "beta": 114.65}, "sites": [["Ba", "4e", 0.1478, 0.1081, 0.1333], ["Ca", "4e", 0.3463, 0.7372, 0.8444], ["P", "4e", 0.0867, 0.1025, 0.3233], ["P", "4e", 0.2774, 0.7486, 0.5427], ["P", "4e", 0.3052, 0.5184, 0.1723], ["P", "4e", 0.3136, 0.1595, 0.9388], ["O", "4e", 0.0183, 0.7056, 0.2502], ["O", "4e", 0.0706, 0.5105, 0.1538], ["O", "4e", 0.1397, 0.654, 0.5651], ["O", "4e", 0.1904, 0.0399, 0.8838], ["O", "4e", 0.2007, 0.1861, 0.4136], ["O", "4e", 0.2166, 0.7253, 0.9473], ["O", "4e", 0.2304, 0.4988, 0.8089], ["O", "4e", 0.3006, 0.595, 0.0862], ["O", "4e", 0.3677, 0.1338, 0.6681], ["O", "4e", 0.3886, 0.1514, 0.0364], ["O", "4e", 0.4214, 0.6062, 0.2522], ["O", "4e", 0.4987, 0.1847, 0.9109]], "relaxed_in": "r²SCAN", "starting_structure": "a calculated one from the Materials Project"}, "ground_state": {"method": "r²SCAN", "program": "dft", "energy_above_hull_meV_per_atom": 0, "magnetic_order": "none"}, "notes_on_the_results": {"notes": ["The isotopes' scattering is by Tamura's formula, with each atom's density of modes from our own sum over 4,629 wavevectors, in place of phono3py's widths.", "The four-phonon rates are our own sum of the golden rule. Beside the quartic constants, their amplitude has the cubic ones in second order, which cancel much of the quartic term where stiff bonds swing.", "Resonances, which the three-phonon rates already count, are subtracted from the four-phonon ones, and a rate that then falls below zero is set to zero.", "The direction of the lowest principal value lies along b.", "The mean conductivity may not be converged, since in the relaxation-time approximation it changes by 11% between a coarser mesh of phonons and this one.", "The values by direction may not be converged either, since the mesh of phonons has only 45 wavevectors.", "The value along a is rough, since in the relaxation-time approximation it changes by 27% between a coarser mesh of phonons and this one.", "The conductivity would be 8% higher without four-phonon scattering, and unchanged in the relaxation-time approximation.", "Our own correction for the longest sound waves, which phono3py's mesh samples poorly, gives 11% of the conductivity.", "The grains' walls are taken to scatter every phonon. The conductivity in grains includes 0.36 W/(m K) of tunnelling, which was calculated again with the walls' scattering added to the modes' widths. The values by axis within one grain include tunnelling.", "Tunnelling isn't calculated again for the mean values without four-phonon scattering and with one isotope of each element, but is held at 0.36 W/(m K).", "By the fitted force constants, the lowest optical mode at Γ is 47 cm⁻¹, with 46% of its kinetic energy on Ba, 32% on O and 14% on P; and the lowest mode of the waves that double the cell, at q = (0, 0, 1/2), is 28 cm⁻¹, moving the atoms mostly along b, with 39% of its kinetic energy on O, 29% on Ba and 24% on P. Under 40 cm⁻¹ the fit can be off by tens of cm⁻¹, and can hide a weak instability. A mode can be low because its atoms are heavy, so these shares needn't show which atom is held most loosely.", "A separate calculation of its harmonic spectrum, by frozen waves, found no imaginary mode at its own wavevectors."]}, "run_times": {"this_property": ["Drawing of randomly displaced supercells: 14 s on 4 vCPUs (AMD EPYC).", "r²SCAN single point, 74 runs: from 20 s (216 atoms, 1 k-point) to 2.6 min (360 atoms, 1 k-point) on 16 vCPUs (Intel Xeon), summing to 69 min.", "r²SCAN DFPT permittivity and Born charges with their ground state (72 atoms, 12 k-points, further k-points of its own for the field's response): 77 s on 16 vCPUs (Intel Xeon).", "phono3py and our own script, phonon Boltzmann transport with three-phonon scattering and randomly sampled four-phonon processes, after a fit of force constants to given forces (72 atoms, 45 three-phonon q-points): 45 min on 60 vCPUs (AMD EPYC).", "Together these used 64 vCPU-hours."]}}